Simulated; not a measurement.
{"material": "amorphous B₁O₀.₃₃N₀.₇₈ on Si", "family": "amorphous insulators on silicon, germanium and other cubic channels", "design": {"channel": "Si", "host": "B", "guest": null, "share": 0.2, "nitrogen": 0.7}, "what": "one periodic stack of amorphous B₁O₀.₃₃N₀.₇₈ and Si(001), with two interfaces", "formula": "B81N71O31Si88", "method": "A stack is periodic, with two abrupt interfaces on Si(001), and has no native oxide, interlayer, hydrogen or fixed charge. The insulator has just enough extra anions to take the electrons of the faces' cut bonds. The insulator was melted and quenched between the faces by the learned potential PET-MAD, with every mass set to 25 u, under restraints that keep the channel whole, its back bonds free of anions, the anions apart and the film unpolarised. Then r²SCAN relaxed it for up to about eight steps at one k-point, with the channel's inner planes held, and lined up the two sides by the potentials at their atoms. The insulator's edges are medians over 6 cells of the glass alone, which PET-MAD quenched and r²SCAN relaxed. They are from PBE0 with 1/ε∞ of exact exchange, in one snapshot of PET-MAD's zero-point and 300 K vibrations. The channel's edges are HSE06's at r²SCAN's lattice, with the valence edge raised as spin–orbit coupling raises r²SCAN's. The code is our DFT code, but for the channel's lattice and spin–orbit shift and the glass's ε∞, which are VASP's.", "check_against_measurements": {"summary": "This method failed its check, against internal photoemission from one group on 12 channels and photoemission from seven groups on silicon. Between channels, a change in the insulator's conduction edge over the channel's valence edge was 0.68 eV off (root mean square), where 0.5 was allowed and predicting no change gives 0.70. A change of insulator was 0.69 eV off for electrons, against 0.64, and 0.87 for holes, against 0.92. Without silica, both were about twice as far off as predicting no change. Against internal photoemission, the conduction edges of insulators other than silica lay 0.5 eV too low on silicon, on average, and 0.5 eV too high on germanium. Barriers for holes were 0.7 eV too high on average, and Al₂O₃'s and HfO₂'s on silicon 0.9 to 2.3 eV too high. Nine of the alloy channels weren't compared, SiGe among them. The channel's gap, which the barrier for electrons subtracts, is unchecked, as are the density, the permittivity and the bonds.", "properties": {}}, "caveats": ["The potential feels no long-range field, and it sets where the ions near the interface end up, and so the interface's dipole. Melting eight pairs again in r²SCAN moved their mean barriers by up to 0.7 eV, and the standard errors leave that out.", "A stack has a gap if r²SCAN gives it over 0.3 eV at its one k-point. The others are averaged in, and the mean is unsound if they are the majority.", "By our own rule, a cell is partly crystallised if its cations' strongest Bragg peak is over half a perfect crystal's. Glassy ones have 0.15 to 0.4 of it, and some lie between.", "The hybrid's gaps of these glasses can miss those of real films by about 2 eV either way. Silica's is 9.9 eV against a measured 8.9 (Afanas'ev and Stesmans, 2000)."], "this_stack": {"electron_barrier_ev": null, "hole_barrier_ev": null, "r2scan_gap_at_one_k_point_ev": 0.072}, "mean_of_all_stacks": {"electron_barrier_ev": null, "hole_barrier_ev": null, "percent_with_a_gap": 0.0}, "partly_crystallised": false, "strongest_bragg_peak_of_the_cations": 0.121, "mean_atom_of_the_channel_faces": {"bonds_to_insulator_anions": 1.688, "bonds_to_insulator_cations": 0.125, "bonds_along_the_face": 0.125, "share_with_under_four_bonds": 0.188}, "largest_force_left_ev_angstrom": 0.132, "quench_ps": 13.8, "structure_from_learned_potential": {"lattice_angstrom": [[10.88, 0.0, 0.0], [0.0, 10.88, 0.0], [0.0, 0.0, 33.586]], "sites_fractional": [["Si", 0.0086, 0.9852, 0.4], ["Si", 0.28, 0.2986, 0.4036], ["Si", 0.9559, 0.496, 0.4063], ["Si", 0.2839, 0.7406, 0.4071], ["Si", 0.4545, 0.0167, 0.3999], ["Si", 0.7752, 0.2664, 0.4045], ["Si", 0.445, 0.456, 0.4032], ["Si", 0.7859, 0.7992, 0.403], ["Si", 0.1165, 0.3897, 0.368], ["Si", 0.3666, 0.1555, 0.3581], ["Si", 0.1513, 0.8697, 0.3643], ["Si", 0.3733, 0.6106, 0.3603], ["Si", 0.6223, 0.3752, 0.3675], ["Si", 0.8857, 0.1273, 0.3635], ["Si", 0.6104, 0.8824, 0.3669], ["Si", 0.8685, 0.6396, 0.3622], ["Si", 0.0051, 0.2559, 0.3242], ["Si", 0.2543, 0.0058, 0.3227], ["Si", 0.0101, 0.7531, 0.3244], ["Si", 0.2411, 0.4967, 0.3225], ["Si", 0.5097, 0.2599, 0.3216], ["Si", 0.747, 0.0027, 0.3256], ["Si", 0.501, 0.7477, 0.3246], ["Si", 0.7462, 0.5028, 0.3249], ["Si", 0.125, 0.125, 0.2834], ["Si", 0.375, 0.375, 0.2834], ["Si", 0.125, 0.625, 0.2834], ["Si", 0.375, 0.875, 0.2834], ["Si", 0.625, 0.125, 0.2834], ["Si", 0.875, 0.375, 0.2834], ["Si", 0.625, 0.625, 0.2834], ["Si", 0.875, 0.875, 0.2834], ["Si", 0.0, 0.0, 0.243], ["Si", 0.25, 0.25, 0.243], ["Si", 0.0, 0.5, 0.243], ["Si", 0.25, 0.75, 0.243], ["Si", 0.5, 0.0, 0.243], ["Si", 0.75, 0.25, 0.243], ["Si", 0.5, 0.5, 0.243], ["Si", 0.75, 0.75, 0.243], ["Si", 0.125, 0.375, 0.2025], ["Si", 0.375, 0.125, 0.2025], ["Si", 0.125, 0.875, 0.2025], ["Si", 0.375, 0.625, 0.2025], ["Si", 0.625, 0.375, 0.2025], ["Si", 0.875, 0.125, 0.2025], ["Si", 0.625, 0.875, 0.2025], ["Si", 0.875, 0.625, 0.2025], ["Si", 0.0, 0.25, 0.162], ["Si", 0.25, 0.0, 0.162], ["Si", 0.0, 0.75, 0.162], ["Si", 0.25, 0.5, 0.162], ["Si", 0.5, 0.25, 0.162], ["Si", 0.75, 0.0, 0.162], ["Si", 0.5, 0.75, 0.162], ["Si", 0.75, 0.5, 0.162], ["Si", 0.125, 0.125, 0.1215], ["Si", 0.375, 0.375, 0.1215], ["Si", 0.125, 0.625, 0.1215], ["Si", 0.375, 0.875, 0.1215], ["Si", 0.625, 0.125, 0.1215], ["Si", 0.875, 0.375, 0.1215], ["Si", 0.625, 0.625, 0.1215], ["Si", 0.875, 0.875, 0.1215], ["Si", 0.9936, 0.0082, 0.0835], ["Si", 0.261, 0.2411, 0.0807], ["Si", 0.0075, 0.4974, 0.0801], ["Si", 0.2493, 0.7521, 0.0786], ["Si", 0.5087, 0.9907, 0.0794], ["Si", 0.7584, 0.244, 0.0796], ["Si", 0.4974, 0.5004, 0.0774], ["Si", 0.7522, 0.7462, 0.0808], ["Si", 0.1381, 0.3672, 0.0417], ["Si", 0.3856, 0.1131, 0.0386], ["Si", 0.1222, 0.8964, 0.0442], ["Si", 0.3571, 0.619, 0.0338], ["Si", 0.6487, 0.3779, 0.0393], ["Si", 0.8812, 0.1182, 0.0362], ["Si", 0.6287, 0.8625, 0.0367], ["Si", 0.8904, 0.6334, 0.0405], ["Si", 0.0396, 0.2314, 0.0], ["Si", 0.2309, 0.0243, 0.9981], ["Si", 0.9671, 0.8094, 0.0053], ["Si", 0.2112, 0.4963, 0.9902], ["Si", 0.4953, 0.2702, 0.0066], ["Si", 0.7809, 0.9582, 0.996], ["Si", 0.5221, 0.7067, 0.9972], ["Si", 0.7657, 0.5195, 0.9972], ["O", 0.2761, 0.3494, 0.8452], ["N", 0.473, 0.9585, 0.9419], ["N", 0.9376, 0.4101, 0.8061], ["B", 0.1086, 0.4655, 0.5189], ["B", 0.4857, 0.6704, 0.4501], ["N", 0.4691, 0.5358, 0.4467], ["O", 0.4421, 0.1225, 0.7858], ["B", 0.0314, 0.3208, 0.7053], ["B", 0.9992, 0.9991, 0.9041], ["B", 0.482, 0.3631, 0.5348], ["B", 0.118, 0.8943, 0.6788], ["B", 0.3793, 0.3988, 0.9391], ["B", 0.2383, 0.8261, 0.6075], ["B", 0.5257, 0.1873, 0.8066], ["N", 0.8696, 0.4927, 0.6496], ["N", 0.5274, 0.9808, 0.5745], ["B", 0.4419, 0.4535, 0.7189], ["O", 0.1898, 0.2244, 0.6362], ["B", 0.1506, 0.1655, 0.9331], ["N", 0.119, 0.5795, 0.7301], ["B", 0.4761, 0.9865, 0.5385], ["B", 0.6437, 0.2662, 0.8406], ["B", 0.8514, 0.4469, 0.6897], ["B", 0.1303, 0.7156, 0.6347], ["B", 0.1938, 0.4815, 0.7115], ["B", 0.5554, 0.4972, 0.5601], ["B", 0.0696, 0.6484, 0.9514], ["O", 0.819, 0.4442, 0.5803], ["B", 0.0847, 0.6777, 0.7041], ["N", 0.6467, 0.6088, 0.9847], ["N", 0.5469, 0.4662, 0.5179], ["B", 0.8329, 0.7305, 0.8259], ["N", 0.843, 0.4997, 0.9512], ["B", 0.8158, 0.9152, 0.5756], ["N", 0.4315, 0.3521, 0.9735], ["N", 0.5056, 0.9507, 0.8303], ["N", 0.2445, 0.9239, 0.9588], ["B", 0.5446, 0.0511, 0.6479], ["O", 0.4022, 0.3569, 0.9011], ["O", 0.9512, 0.4176, 0.7115], ["B", 0.6684, 0.7347, 0.8789], ["B", 0.6913, 0.7808, 0.608], ["B", 0.3306, 0.4816, 0.7646], ["B", 0.132, 0.5713, 0.7734], ["B", 0.3115, 0.2287, 0.5396], ["B", 0.9329, 0.2042, 0.9313], ["N", 0.182, 0.6794, 0.4379], ["O", 0.4087, 0.2795, 0.5181], ["B", 0.6352, 0.4091, 0.6762], ["B", 0.6321, 0.1264, 0.4481], ["B", 0.1037, 0.8785, 0.752], ["B", 0.4672, 0.7619, 0.9108], ["B", 0.5865, 0.7264, 0.7414], ["N", 0.6802, 0.3735, 0.6355], ["B", 0.3147, 0.73, 0.8722], ["N", 0.974, 0.1829, 0.7984], ["N", 0.7921, 0.802, 0.5875], ["B", 0.1925, 0.2742, 0.4838], ["N", 0.7309, 0.4228, 0.7053], ["N", 0.8137, 0.6154, 0.8046], ["O", 0.7282, 0.3278, 0.8607], ["B", 0.5353, 0.6373, 0.617], ["N", 0.345, 0.7855, 0.8335], ["B", 0.8241, 0.5767, 0.9162], ["O", 0.0023, 0.549, 0.5965], ["B", 0.6988, 0.5921, 0.7865], ["B", 0.5352, 0.5416, 0.4844], ["B", 0.8221, 0.2737, 0.8823], ["O", 0.4298, 0.0079, 0.6389], ["N", 0.4593, 0.4445, 0.7616], ["B", 0.5949, 0.0278, 0.8527], ["O", 0.3338, 0.9388, 0.7822], ["B", 0.5917, 0.828, 0.6711], ["B", 0.4209, 0.0158, 0.4658], ["O", 0.1016, 0.0487, 0.4334], ["N", 0.0938, 0.8124, 0.7129], ["O", 0.4421, 0.5698, 0.6321], ["N", 0.7231, 0.2013, 0.4461], ["O", 0.1385, 0.3873, 0.4868], ["O", 0.3053, 0.6032, 0.877], ["B", 0.979, 0.5582, 0.6374], ["B", 0.0441, 0.7537, 0.8074], ["B", 0.2073, 0.4454, 0.8336], ["B", 0.0447, 0.5609, 0.8851], ["N", 0.6212, 0.1386, 0.8314], ["B", 0.221, 0.3224, 0.6609], ["O", 0.9161, 0.5774, 0.8871], ["B", 0.6287, 0.6464, 0.9442], ["N", 0.2853, 0.4952, 0.9434], ["B", 0.0503, 0.0758, 0.7127], ["O", 0.5068, 0.387, 0.5753], ["B", 0.6485, 0.2525, 0.6228], ["O", 0.574, 0.1738, 0.6425], ["B", 0.1928, 0.6073, 0.5693], ["B", 0.1323, 0.8686, 0.942], ["O", 0.0907, 0.9083, 0.9057], ["N", 0.1484, 0.8224, 0.7892], ["B", 0.2733, 0.8451, 0.803], ["N", 0.1934, 0.7008, 0.5962], ["O", 0.8648, 0.3822, 0.4163], ["O", 0.0924, 0.018, 0.6797], ["N", 0.0253, 0.115, 0.9224], ["O", 0.7559, 0.7247, 0.4434], ["B", 0.7658, 0.1141, 0.5761], ["B", 0.9061, 0.2924, 0.7892], ["N", 0.4161, 0.996, 0.5054], ["N", 0.8138, 0.1833, 0.912], ["B", 0.0829, 0.6299, 0.45], ["N", 0.8801, 0.9681, 0.8883], ["N", 0.0326, 0.6252, 0.7962], ["B", 0.4276, 0.9596, 0.6009], ["O", 0.6801, 0.456, 0.7766], ["N", 0.5807, 0.6686, 0.4816], ["N", 0.1601, 0.1516, 0.9787], ["B", 0.9629, 0.441, 0.9613], ["N", 0.2365, 0.2199, 0.4468], ["B", 0.2429, 0.5731, 0.9122], ["O", 0.7089, 0.2094, 0.5877], ["N", 0.7197, 0.9928, 0.9508], ["B", 0.8651, 0.8702, 0.8609], ["N", 0.9875, 0.1977, 0.7112], ["B", 0.7111, 0.6638, 0.4747], ["O", 0.4194, 0.7616, 0.4324], ["N", 0.6305, 0.9644, 0.6662], ["O", 0.9373, 0.3239, 0.8745], ["B", 0.7108, 0.026, 0.6916], ["N", 0.3263, 0.0002, 0.4337], ["B", 0.9293, 0.4957, 0.5676], ["N", 0.0924, 0.4744, 0.8565], ["O", 0.789, 0.5881, 0.497], ["N", 0.71, 0.6463, 0.9103], ["N", 0.2295, 0.4983, 0.792], ["N", 0.5075, 0.4267, 0.6829], ["B", 0.9887, 0.3967, 0.8463], ["N", 0.5327, 0.0543, 0.4437], ["N", 0.3394, 0.8027, 0.9071], ["N", 0.5712, 0.7753, 0.7062], ["N", 0.2216, 0.2242, 0.9062], ["B", 0.4237, 0.4544, 0.6488], ["N", 0.84, 0.0281, 0.5628], ["N", 0.1205, 0.6271, 0.9119], ["N", 0.1515, 0.3677, 0.693], ["N", 0.9718, 0.3073, 0.9599], ["N", 0.0631, 0.01, 0.7509], ["N", 0.5937, 0.7521, 0.6316], ["B", 0.4688, 0.8323, 0.8443], ["N", 0.0586, 0.6395, 0.6604], ["N", 0.6095, 0.6731, 0.7754], ["B", 0.2884, 0.2665, 0.6136], ["B", 0.9073, 0.5464, 0.4929], ["N", 0.3254, 0.3732, 0.6381], ["N", 0.2001, 0.5239, 0.5414], ["N", 0.5135, 0.7069, 0.9454], ["N", 0.816, 0.2817, 0.7564], ["N", 0.3183, 0.4994, 0.7204], ["N", 0.1637, 0.8406, 0.643], ["B", 0.7685, 0.0441, 0.9092], ["N", 0.9428, 0.8057, 0.8282], ["B", 0.8573, 0.188, 0.7264], ["O", 0.3254, 0.2135, 0.5796], ["B", 0.5948, 0.9821, 0.9306], ["N", 0.973, 0.4924, 0.5259], ["B", 0.0199, 0.0902, 0.7806], ["O", 0.2063, 0.2079, 0.5194], ["B", 0.555, 0.4083, 0.7862], ["B", 0.2211, 0.0845, 0.4385], ["B", 0.7901, 0.4374, 0.6204], ["O", 0.5828, 0.6017, 0.5802], ["B", 0.295, 0.3041, 0.8851], ["N", 0.5396, 0.7627, 0.8747], ["B", 0.9268, 0.5461, 0.8011], ["N", 0.5504, 0.317, 0.8141], ["N", 0.8927, 0.8997, 0.4132], ["B", 0.4287, 0.002, 0.7992], ["N", 0.6429, 0.0144, 0.8911], ["N", 0.0569, 0.7721, 0.9635], ["B", 0.357, 0.9079, 0.9352], ["N", 0.9769, 0.5642, 0.4542], ["N", 0.7812, 0.0969, 0.711], ["N", 0.0559, 0.5325, 0.9749], ["O", 0.3282, 0.8871, 0.5897], ["B", 0.7412, 0.3823, 0.7466], ["N", 0.7556, 0.7934, 0.853]]}, "structure_after_r2scan": {"lattice_angstrom": [[10.88, 0.0, 0.0], [0.0, 10.88, 0.0], [0.0, 0.0, 33.586]], "sites_fractional": [["Si", 0.009, 0.9881, 0.4022], ["Si", 0.2755, 0.2969, 0.4048], ["Si", 0.9526, 0.4932, 0.4086], ["Si", 0.2797, 0.7401, 0.4093], ["Si", 0.455, 0.0128, 0.4028], ["Si", 0.7718, 0.2664, 0.4067], ["Si", 0.4391, 0.4532, 0.4044], ["Si", 0.7814, 0.7988, 0.4068], ["Si", 0.1138, 0.3893, 0.3693], ["Si", 0.3678, 0.1527, 0.3604], ["Si", 0.1503, 0.8684, 0.3642], ["Si", 0.3702, 0.611, 0.3609], ["Si", 0.6194, 0.3766, 0.3681], ["Si", 0.881, 0.1293, 0.3641], ["Si", 0.6089, 0.8818, 0.3682], ["Si", 0.8663, 0.638, 0.365], ["Si", 0.0039, 0.255, 0.325], ["Si", 0.2543, 0.006, 0.3235], ["Si", 0.0069, 0.7514, 0.3256], ["Si", 0.2391, 0.4955, 0.323], ["Si", 0.5079, 0.258, 0.3225], ["Si", 0.7463, 0.0013, 0.3264], ["Si", 0.5005, 0.747, 0.3251], ["Si", 0.7459, 0.5028, 0.3258], ["Si", 0.125, 0.125, 0.2834], ["Si", 0.375, 0.375, 0.2834], ["Si", 0.125, 0.625, 0.2834], ["Si", 0.375, 0.875, 0.2834], ["Si", 0.625, 0.125, 0.2834], ["Si", 0.875, 0.375, 0.2834], ["Si", 0.625, 0.625, 0.2834], ["Si", 0.875, 0.875, 0.2834], ["Si", 0.0, 0.0, 0.243], ["Si", 0.25, 0.25, 0.243], ["Si", 0.0, 0.5, 0.243], ["Si", 0.25, 0.75, 0.243], ["Si", 0.5, 0.0, 0.243], ["Si", 0.75, 0.25, 0.243], ["Si", 0.5, 0.5, 0.243], ["Si", 0.75, 0.75, 0.243], ["Si", 0.125, 0.375, 0.2025], ["Si", 0.375, 0.125, 0.2025], ["Si", 0.125, 0.875, 0.2025], ["Si", 0.375, 0.625, 0.2025], ["Si", 0.625, 0.375, 0.2025], ["Si", 0.875, 0.125, 0.2025], ["Si", 0.625, 0.875, 0.2025], ["Si", 0.875, 0.625, 0.2025], ["Si", 0.0, 0.25, 0.162], ["Si", 0.25, 0.0, 0.162], ["Si", 0.0, 0.75, 0.162], ["Si", 0.25, 0.5, 0.162], ["Si", 0.5, 0.25, 0.162], ["Si", 0.75, 0.0, 0.162], ["Si", 0.5, 0.75, 0.162], ["Si", 0.75, 0.5, 0.162], ["Si", 0.125, 0.125, 0.1215], ["Si", 0.375, 0.375, 0.1215], ["Si", 0.125, 0.625, 0.1215], ["Si", 0.375, 0.875, 0.1215], ["Si", 0.625, 0.125, 0.1215], ["Si", 0.875, 0.375, 0.1215], ["Si", 0.625, 0.625, 0.1215], ["Si", 0.875, 0.875, 0.1215], ["Si", 0.9944, 0.0065, 0.0836], ["Si", 0.261, 0.2381, 0.0811], ["Si", 0.0071, 0.496, 0.0813], ["Si", 0.2494, 0.7498, 0.0794], ["Si", 0.5063, 0.9917, 0.0799], ["Si", 0.7582, 0.2422, 0.0803], ["Si", 0.4972, 0.4984, 0.0784], ["Si", 0.752, 0.7443, 0.0816], ["Si", 0.1309, 0.3598, 0.0434], ["Si", 0.3809, 0.1087, 0.0379], ["Si", 0.119, 0.8884, 0.0449], ["Si", 0.3515, 0.6112, 0.0352], ["Si", 0.6441, 0.3742, 0.0409], ["Si", 0.8738, 0.1108, 0.0367], ["Si", 0.6228, 0.8584, 0.039], ["Si", 0.8886, 0.6278, 0.0418], ["Si", 0.0299, 0.2241, 0.0019], ["Si", 0.225, 0.0154, 0.9983], ["Si", 0.9612, 0.8022, 0.0064], ["Si", 0.2012, 0.4868, 0.9926], ["Si", 0.4951, 0.2656, 0.0067], ["Si", 0.7729, 0.9478, 0.9972], ["Si", 0.5163, 0.7027, 0.0008], ["Si", 0.7594, 0.5153, 0.0001], ["O", 0.2551, 0.3277, 0.8461], ["N", 0.4557, 0.9478, 0.9447], ["N", 0.9152, 0.3939, 0.8091], ["B", 0.1005, 0.4642, 0.5205], ["B", 0.4806, 0.6665, 0.4506], ["N", 0.457, 0.5322, 0.4483], ["O", 0.4357, 0.0886, 0.7834], ["B", 0.0211, 0.3107, 0.707], ["B", 0.9809, 0.9829, 0.9051], ["B", 0.4687, 0.3622, 0.5352], ["B", 0.1144, 0.8864, 0.6826], ["B", 0.3688, 0.3843, 0.9401], ["B", 0.2315, 0.8206, 0.6108], ["B", 0.5205, 0.1537, 0.8035], ["N", 0.8582, 0.4869, 0.6514], ["N", 0.515, 0.982, 0.5769], ["B", 0.427, 0.4444, 0.7211], ["O", 0.1698, 0.2262, 0.6349], ["B", 0.1308, 0.1459, 0.935], ["N", 0.1045, 0.5708, 0.7321], ["B", 0.4661, 0.9952, 0.5407], ["B", 0.6335, 0.2351, 0.838], ["B", 0.8405, 0.4359, 0.6908], ["B", 0.1225, 0.7083, 0.6375], ["B", 0.18, 0.4746, 0.7128], ["B", 0.5444, 0.4934, 0.5606], ["B", 0.0564, 0.634, 0.9528], ["O", 0.8076, 0.4442, 0.5814], ["B", 0.0722, 0.6697, 0.7062], ["N", 0.6448, 0.6118, 0.9892], ["N", 0.5399, 0.4616, 0.5186], ["B", 0.8116, 0.7154, 0.8267], ["N", 0.8333, 0.4915, 0.9541], ["B", 0.7636, 0.9193, 0.5616], ["N", 0.4394, 0.3497, 0.9726], ["N", 0.4906, 0.9242, 0.8317], ["N", 0.2287, 0.9164, 0.9586], ["B", 0.5372, 0.0478, 0.6484], ["O", 0.3791, 0.3326, 0.9029], ["O", 0.9387, 0.4057, 0.7131], ["B", 0.6525, 0.7171, 0.881], ["B", 0.6587, 0.7873, 0.6022], ["B", 0.313, 0.4658, 0.7664], ["B", 0.1133, 0.5567, 0.7752], ["B", 0.298, 0.2276, 0.5399], ["B", 0.9153, 0.19, 0.9336], ["N", 0.1778, 0.6874, 0.4417], ["O", 0.394, 0.2807, 0.5183], ["B", 0.6227, 0.4027, 0.6776], ["B", 0.6325, 0.1175, 0.4499], ["B", 0.0899, 0.8671, 0.7549], ["B", 0.4528, 0.7368, 0.9134], ["B", 0.5714, 0.7151, 0.7396], ["N", 0.6668, 0.3723, 0.6364], ["B", 0.2964, 0.7084, 0.8751], ["N", 0.949, 0.1658, 0.8019], ["N", 0.7521, 0.8104, 0.5786], ["B", 0.1813, 0.2752, 0.4846], ["N", 0.7201, 0.4118, 0.7064], ["N", 0.7919, 0.5996, 0.806], ["O", 0.7072, 0.3004, 0.8613], ["B", 0.5219, 0.6328, 0.6178], ["N", 0.3246, 0.7661, 0.8374], ["B", 0.8125, 0.5648, 0.9182], ["O", 0.9907, 0.5472, 0.5982], ["B", 0.6796, 0.5766, 0.7858], ["B", 0.5294, 0.5358, 0.4849], ["B", 0.8015, 0.2564, 0.8843], ["O", 0.4197, 0.0069, 0.6411], ["N", 0.4414, 0.4271, 0.7639], ["B", 0.5818, 0.0018, 0.8527], ["O", 0.3217, 0.908, 0.7828], ["B", 0.5798, 0.8236, 0.6702], ["B", 0.4178, 0.0201, 0.4686], ["O", 0.0986, 0.0427, 0.4372], ["N", 0.0823, 0.8036, 0.7157], ["O", 0.4334, 0.5634, 0.6347], ["N", 0.7199, 0.1971, 0.4476], ["O", 0.1296, 0.3889, 0.4877], ["O", 0.2907, 0.5812, 0.8794], ["B", 0.9672, 0.5531, 0.6391], ["B", 0.0237, 0.737, 0.8088], ["B", 0.1867, 0.4256, 0.8343], ["B", 0.0295, 0.5443, 0.8863], ["N", 0.6148, 0.1066, 0.8297], ["B", 0.2067, 0.3178, 0.6615], ["O", 0.9015, 0.5633, 0.8887], ["B", 0.6225, 0.6415, 0.9479], ["N", 0.2716, 0.4767, 0.9459], ["B", 0.0445, 0.0671, 0.7166], ["O", 0.4903, 0.3859, 0.5758], ["B", 0.635, 0.2522, 0.6225], ["O", 0.5685, 0.1703, 0.644], ["B", 0.1858, 0.6045, 0.5711], ["B", 0.1183, 0.8548, 0.942], ["O", 0.0736, 0.8934, 0.9062], ["N", 0.1302, 0.8055, 0.792], ["B", 0.2562, 0.8217, 0.8051], ["N", 0.1857, 0.6965, 0.5988], ["O", 0.8613, 0.3805, 0.42], ["O", 0.0965, 0.0112, 0.6846], ["N", 0.0069, 0.0969, 0.9261], ["O", 0.7582, 0.7479, 0.4514], ["B", 0.723, 0.1174, 0.5677], ["B", 0.8852, 0.2766, 0.7914], ["N", 0.4026, 0.0146, 0.5086], ["N", 0.7961, 0.1684, 0.9153], ["B", 0.0783, 0.6335, 0.4518], ["N", 0.8625, 0.9532, 0.8893], ["N", 0.0128, 0.6078, 0.7983], ["B", 0.4148, 0.9596, 0.6032], ["O", 0.6619, 0.4389, 0.7771], ["N", 0.5776, 0.6613, 0.481], ["N", 0.1504, 0.1431, 0.9803], ["B", 0.9518, 0.4296, 0.9631], ["N", 0.2282, 0.2197, 0.4482], ["B", 0.227, 0.5522, 0.914], ["O", 0.6894, 0.214, 0.5863], ["N", 0.7049, 0.9759, 0.9525], ["B", 0.8463, 0.8541, 0.8616], ["N", 0.9812, 0.1875, 0.7149], ["B", 0.7078, 0.6668, 0.477], ["O", 0.4153, 0.7599, 0.434], ["N", 0.6215, 0.9583, 0.6659], ["O", 0.9157, 0.3108, 0.8779], ["B", 0.7053, 0.0159, 0.6912], ["N", 0.3258, 0.0055, 0.436], ["B", 0.9187, 0.4949, 0.569], ["N", 0.075, 0.4544, 0.8586], ["O", 0.7829, 0.5845, 0.4974], ["N", 0.6989, 0.635, 0.9133], ["N", 0.2093, 0.4791, 0.7934], ["N", 0.4948, 0.4188, 0.6853], ["B", 0.9683, 0.38, 0.8486], ["N", 0.536, 0.0403, 0.447], ["N", 0.3256, 0.7772, 0.9115], ["N", 0.5569, 0.7698, 0.7053], ["N", 0.2017, 0.1998, 0.9062], ["B", 0.4132, 0.4475, 0.6506], ["N", 0.7799, 0.0318, 0.5474], ["N", 0.1059, 0.6079, 0.9137], ["N", 0.1406, 0.359, 0.6949], ["N", 0.9593, 0.2955, 0.9617], ["N", 0.0495, 0.9982, 0.7546], ["N", 0.5761, 0.7506, 0.6308], ["B", 0.4514, 0.8082, 0.8466], ["N", 0.0475, 0.6334, 0.6624], ["N", 0.5928, 0.6578, 0.7732], ["B", 0.272, 0.2664, 0.6135], ["B", 0.9019, 0.5445, 0.4941], ["N", 0.3133, 0.3672, 0.6398], ["N", 0.1918, 0.5179, 0.5444], ["N", 0.5063, 0.7003, 0.9494], ["N", 0.8001, 0.2675, 0.7574], ["N", 0.3042, 0.4926, 0.7227], ["N", 0.1625, 0.8304, 0.6474], ["B", 0.7528, 0.0283, 0.9102], ["N", 0.9222, 0.7904, 0.8292], ["B", 0.8489, 0.1767, 0.7279], ["O", 0.312, 0.2127, 0.5799], ["B", 0.5786, 0.9651, 0.932], ["N", 0.9653, 0.4918, 0.5275], ["B", 0.0011, 0.0756, 0.7843], ["O", 0.1914, 0.2087, 0.5202], ["B", 0.5397, 0.3841, 0.786], ["B", 0.2173, 0.0846, 0.4407], ["B", 0.7772, 0.4357, 0.6215], ["O", 0.5699, 0.5974, 0.581], ["B", 0.2745, 0.2838, 0.8852], ["N", 0.5221, 0.7378, 0.8771], ["B", 0.9056, 0.5297, 0.803], ["N", 0.542, 0.2837, 0.8106], ["N", 0.8923, 0.8999, 0.4115], ["B", 0.4179, 0.9711, 0.7987], ["N", 0.6256, 0.9954, 0.8927], ["N", 0.0477, 0.7587, 0.9647], ["B", 0.3417, 0.8897, 0.9363], ["N", 0.9735, 0.5651, 0.4558], ["N", 0.7768, 0.0827, 0.7118], ["N", 0.0455, 0.5209, 0.978], ["O", 0.3173, 0.8853, 0.592], ["B", 0.7273, 0.368, 0.747], ["N", 0.7362, 0.7781, 0.8547]]}, "definitions": "The barrier for holes is the channel's valence edge less the insulator's, and that for electrons is the insulator's conduction edge less the channel's. By our own rule, the glass's valence edge passes over one filled level for every 20 anions, which in oxides usually puts it 0.2 to 0.7 eV under the highest, and with nitrogen can put it further. Its conduction edge passes over up to as many empty levels that are spread over fewer than ten atoms.", "notes_on_the_results": {"why_null": "Most of this design's stacks have no gap, so charge can cross their interfaces and pin the line-up. The mean barriers are left null, as are those of each stack with no gap."}, "run_times": ["r²SCAN and HSE06 on the channel's crystal in our DFT code (8 atoms): 26 s on 16 vCPUs (Intel Xeon).", "melt, quench and vibrations of the glass with PET-MAD, 6 runs (150 atoms): 3,141 to 7,347 s each on 4 vCPUs (AMD EPYC).", "r²SCAN relaxation of the glass in our DFT code, 6 runs (150 atoms): 185 to 853 s each on 16 vCPUs (AMD EPYC, Intel Xeon).", "levels of the glass in our DFT code, once with HSE06 and twice with dielectric-dependent PBE0, 6 runs (150 atoms): 237 to 1,122 s each on 16 vCPUs (AMD EPYC, Intel Xeon).", "melt and quench of the insulator on the channel with PET-MAD, 10 runs (271 atoms): 651 to 1,936 s each on 16 vCPUs (AMD EPYC, Intel Xeon).", "r²SCAN relaxation of the stack in our DFT code, 10 runs (271 atoms): 201 to 418 s each on 16 vCPUs (Intel Xeon)."]}